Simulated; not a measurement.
{"material": "amorphous C₄₀Si₃₉H₂₁ at 2.234 g/cm³", "family": "covalent amorphous films", "design": {"base": "C", "second": "Si", "second_percent": 39, "third": "H", "third_percent": 21, "fourth": null, "fourth_percent": 0, "packing": 92}, "nominal_atomic_percent": {"C": 40.0, "H": 21.0, "Si": 39.0}, "method": "One cell of this glass, which learned potentials quenched from the melt and DFT then relaxed. One cell's values scatter about the glass's. Springs hindered gas molecules from forming while it was hot, and where there is Si they also hinder any O from bonding to C or H. The density is an input. So fast a quench leaves far more dangling bonds than a real film has, and the composition may really crystallise or unmix. VASP then calculated the cells in r²SCAN+rVV10 at one k-point, without spin. A cell counts as relaxed if no force is over 0.15 eV/Å. A learned potential proposes how the ions follow a strain or a field, and directions in which it slides are pinned. That can leave one cell's modulus a fifth too high. The moduli are Voigt's averages, an upper bound. Neighbours are counted within 0.4 Å of the sum of their covalent radii but not across four-membered rings, and their means are over the atoms other than hydrogen. The mean bond length averages each kind of bond's median, and leaves out bonds to hydrogen. The formation energy is from the elements' crystals and molecules, whose runs had their own cutoff and k-meshes, with no correction. The electrons' responses are plain r²SCAN's. The spectrum is of independent electrons on a finer mesh, with the empty bands raised by HSE06's shift. The index is at 633 nm, from ε∞ in a finite field, with that spectrum's dispersion. A defect's absorption can pull a cell's index below √ε∞.", "check_against_measurements": {"summary": "Against measurements on deposited films, at their measured densities, this method's mean error, and its root-mean-square error in a change, were: Young's modulus 15% high and 31% (9 cases, and 4 with no value); index 31% high and 76% (10 cases, and 7 with no value); dielectric constant κ 4% low and 23% (13 cases, and 1 with no value). Over amorphous materials of all sorts, they were 1% high and 2% for 50 bond lengths, and 1% high and 13% for 53 coordination numbers. The index did no better than predicting no change. No formation energy or thermal conductivity was compared.", "properties": {"Young's modulus": {"bar": "missed, with an error in a change of 31%, against a bar of 22% and 143% for predicting no change", "least_change_taken_as_resolved": "37%"}, "dielectric constant κ": {"bar": "missed, with an error in a change of 23%, against a bar of 15% and 40% for predicting no change", "least_change_taken_as_resolved": "27%"}, "mean bond length": {"bar": "missed, with an error in a change of 2.7% among films, against a bar of 2% and 22% for predicting no change", "least_change_taken_as_resolved": "4%"}, "mean coordination number": {"bar": "missed, with an error in a change of 13% (15% among films), against a bar of 10% and 69% for predicting no change", "least_change_taken_as_resolved": "17%"}}, "failed": {"refractive index": "an error in a change of 76%, against a bar of 3.5% and 18% for predicting no change"}}, "atoms_in_the_cell": {"C": 46, "H": 24, "Si": 44}, "density_g_per_cm3": 2.234, "youngs_modulus_gpa": 175.411, "mean_coordination": 3.944, "mean_bond_length_angstrom": 1.928, "formation_energy_ev_per_atom": 0.088, "pressure_gpa": -8.048, "bulk_modulus_gpa": 83.271, "shear_modulus_gpa": 76.338, "hse06_gap_between_levels_at_gamma_ev": 0.355, "failures": ["It gave no response to a field. Its gap in r²SCAN is under 0.25 eV, which is too narrow for a finite field."], "structure_from_the_learned_potential": {"cubic_cell_side_angstrom": 11.044, "positions_angstrom": {"C": [[6.209, 10.299, 10.845], [3.385, 9.624, 6.072], [9.954, 2.046, 7.636], [0.525, 10.349, 4.719], [6.013, 6.741, 9.572], [6.274, 9.218, 4.877], [10.977, 8.746, 2.13], [5.84, 5.029, 0.994], [0.152, 7.042, 7.778], [0.303, 7.619, 10.422], [10.433, 10.014, 7.858], [5.745, 1.007, 5.989], [2.927, 9.238, 0.499], [8.936, 5.513, 9.478], [9.225, 10.015, 10.686], [6.963, 1.653, 8.834], [0.644, 3.277, 1.533], [9.195, 2.392, 10.817], [1.988, 4.502, 4.245], [7.748, 9.804, 2.444], [0.404, 4.296, 9.335], [3.103, 8.918, 3.471], [8.133, 7.632, 0.559], [6.94, 1.309, 3.234], [6.975, 6.045, 6.043], [7.746, 2.942, 5.928], [9.33, 8.087, 5.521], [9.981, 0.659, 2.167], [2.908, 1.614, 4.97], [1.735, 0.446, 2.482], [5.118, 7.605, 1.404], [10.787, 2.307, 4.514], [7.227, 9.93, 7.877], [2.095, 6.507, 1.954], [3.156, 6.311, 10.346], [3.377, 3.241, 2.154], [0.389, 1.138, 10.217], [8.66, 4.403, 8.414], [4.275, 6.712, 4.472], [7.187, 6.407, 3.485], [6.617, 2.064, 1.874], [1.165, 7.338, 4.907], [4.821, 10.673, 2.064], [5.292, 3.758, 4.112], [10.209, 4.928, 6.075], [8.703, 0.067, 5.267]], "H": [[1.383, 0.809, 7.683], [6.425, 4.474, 0.248], [5.593, 7.639, 9.109], [6.488, 6.276, 6.994], [1.225, 3.38, 6.496], [4.852, 10.99, 8.692], [3.479, 0.847, 7.479], [8.038, 5.705, 3.501], [5.424, 3.409, 7.297], [1.367, 0.704, 10.453], [6.781, 8.928, 7.873], [1.883, 9.156, 8.675], [4.646, 1.499, 11.009], [9.016, 5.011, 10.456], [2.708, 5.319, 10.44], [2.731, 5.76, 6.561], [8.152, 8.895, 2.887], [3.363, 9.358, 7.132], [8.531, 8.088, 8.99], [3.21, 6.526, 9.276], [8.214, 4.427, 1.369], [5.88, 5.926, 8.855], [2.527, 9.916, 10.781], [1.475, 4.224, 9.121]], "Si": [[10.098, 8.406, 0.522], [2.576, 6.069, 5.118], [2.035, 2.066, 1.766], [4.821, 9.313, 0.706], [3.051, 10.233, 2.217], [0.05, 0.749, 8.323], [4.48, 8.623, 4.913], [10.804, 6.137, 9.294], [5.285, 3.577, 2.171], [7.71, 9.513, 0.601], [10.392, 3.882, 7.778], [3.737, 7.318, 2.73], [1.917, 9.112, 4.976], [8.498, 0.263, 3.282], [8.476, 2.566, 9.041], [0.166, 10.431, 2.776], [7.632, 7.61, 4.997], [8.881, 9.715, 8.79], [3.413, 3.161, 4.18], [4.889, 6.322, 0.014], [11.035, 2.977, 10.7], [6.432, 2.317, 4.714], [10.649, 6.843, 6.071], [8.282, 4.673, 6.494], [1.949, 4.607, 2.334], [2.026, 7.494, 0.251], [8.309, 2.953, 1.338], [9.277, 1.809, 5.86], [1.264, 1.036, 4.476], [0.488, 3.85, 5.266], [7.838, 6.917, 9.935], [9.992, 9.806, 5.8], [9.9, 0.633, 0.202], [6.395, 2.273, 7.24], [0.508, 8.564, 8.623], [5.825, 5.585, 4.582], [6.28, 11.032, 9.085], [6.197, 10.394, 3.256], [10.263, 2.466, 2.662], [0.953, 7.572, 3.028], [6.781, 6.703, 1.718], [3.889, 0.562, 6.088], [5.623, 0.792, 0.83], [6.981, 10.586, 6.054]]}}, "structure_relaxed_by_dft": {"cubic_cell_side_angstrom": 11.044, "positions_angstrom": {"C": [[6.199, 10.31, 10.855], [3.403, 9.622, 6.076], [9.943, 2.044, 7.649], [0.522, 10.343, 4.742], [5.999, 6.775, 9.573], [6.276, 9.198, 4.886], [10.973, 8.734, 2.158], [5.839, 5.03, 0.985], [0.044, 7.069, 7.77], [0.309, 7.638, 10.411], [10.438, 10.027, 7.875], [5.743, 1.005, 5.987], [2.92, 9.255, 0.504], [8.915, 5.52, 9.486], [9.22, 10.011, 10.692], [6.971, 1.652, 8.835], [0.638, 3.281, 1.546], [9.215, 2.395, 10.813], [1.998, 4.493, 4.242], [7.749, 9.792, 2.454], [0.412, 4.315, 9.327], [3.002, 8.87, 3.448], [8.123, 7.638, 0.562], [6.943, 1.305, 3.234], [6.975, 6.054, 6.059], [7.739, 2.947, 5.927], [9.359, 8.07, 5.532], [9.973, 0.658, 2.16], [2.906, 1.618, 4.986], [1.73, 0.463, 2.516], [5.125, 7.602, 1.414], [10.773, 2.298, 4.519], [7.242, 9.946, 7.874], [2.121, 6.497, 1.939], [3.16, 6.336, 10.314], [3.384, 3.242, 2.125], [0.412, 1.135, 10.217], [8.667, 4.406, 8.411], [4.288, 6.703, 4.46], [7.207, 6.404, 3.488], [6.62, 2.068, 1.867], [1.178, 7.324, 4.923], [4.802, 10.67, 2.088], [5.287, 3.76, 4.113], [10.218, 4.921, 6.063], [8.705, 0.062, 5.27]], "H": [[1.395, 0.815, 7.666], [6.412, 4.456, 0.238], [5.567, 7.681, 9.125], [6.48, 6.281, 7.01], [1.216, 3.341, 6.497], [4.834, 10.982, 8.692], [3.484, 0.832, 7.504], [8.054, 5.69, 3.518], [5.416, 3.409, 7.317], [1.398, 0.697, 10.426], [6.793, 8.938, 7.873], [1.895, 9.099, 8.616], [4.612, 1.49, 11.015], [8.971, 5.02, 10.475], [2.695, 5.348, 10.41], [2.757, 5.747, 6.571], [8.141, 8.863, 2.873], [3.418, 9.372, 7.144], [8.531, 8.078, 8.964], [3.233, 6.555, 9.241], [8.184, 4.436, 1.321], [5.847, 5.959, 8.851], [2.551, 9.926, 10.759], [1.486, 4.263, 9.102]], "Si": [[10.088, 8.407, 0.543], [2.59, 6.055, 5.119], [2.04, 2.078, 1.754], [4.819, 9.317, 0.729], [3.026, 10.233, 2.224], [0.067, 0.762, 8.329], [4.474, 8.602, 4.917], [10.772, 6.13, 9.321], [5.283, 3.579, 2.171], [7.704, 9.52, 0.614], [10.409, 3.888, 7.768], [3.746, 7.283, 2.714], [1.911, 9.113, 5.022], [8.507, 0.252, 3.282], [8.512, 2.557, 9.033], [0.152, 10.426, 2.784], [7.589, 7.598, 4.993], [8.884, 9.717, 8.811], [3.415, 3.168, 4.172], [4.88, 6.327, 0.013], [0.014, 2.974, 10.704], [6.426, 2.308, 4.711], [10.692, 6.798, 6.021], [8.283, 4.674, 6.5], [1.94, 4.606, 2.321], [2.04, 7.507, 0.24], [8.312, 2.958, 1.339], [9.278, 1.814, 5.852], [1.253, 1.033, 4.476], [0.497, 3.834, 5.248], [7.819, 6.931, 9.936], [10.018, 9.843, 5.836], [9.914, 0.63, 0.205], [6.397, 2.274, 7.229], [0.489, 8.582, 8.639], [5.83, 5.569, 4.586], [6.263, 11.03, 9.095], [6.194, 10.4, 3.262], [10.263, 2.463, 2.658], [1.115, 7.656, 3.036], [6.796, 6.696, 1.711], [3.893, 0.556, 6.102], [5.604, 0.791, 0.843], [6.984, 10.592, 6.052]]}}, "run_times": ["melt and quenches on learned NEPs in LAMMPS, and an anneal on PET-MAD-S 1.6, 6 runs (113 to 115 atoms): 4,940 to 6,795 s each on 4 vCPUs (AMD EPYC).", "r²SCAN+rVV10 relaxation in VASP, 6 runs (113 to 115 atoms): 400 to 2,580 s each on 16 vCPUs (AMD EPYC, Intel Xeon).", "r²SCAN response to a field in VASP (115 atoms): 2,000 s on 16 vCPUs (AMD EPYC).", "r²SCAN+rVV10 force constants in VASP (115 atoms): 650 s on 16 vCPUs (Intel Xeon).", "r²SCAN+rVV10 elastic constants in VASP, 6 runs (113 to 115 atoms): 680 to 1,559 s each on 16 vCPUs (AMD EPYC, Intel Xeon).", "HSE06 levels in VASP, 4 runs (114 to 115 atoms): 141 to 842 s each on 16 vCPUs (AMD EPYC, Intel Xeon).", "r²SCAN optical spectrum in VASP, 4 runs (114 to 115 atoms): 452 to 1,406 s each on 16 vCPUs (AMD EPYC).", "r²SCAN response to a field in VASP, with no result, 3 runs: 54 to 273 s each on 16 vCPUs (AMD EPYC, Intel Xeon)."]}